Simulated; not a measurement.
{"formula": "Ba2Ac2Fe4O11", "space_group": "Cmmm", "property": "Mössbauer parameters", "of": {"nucleus": "57Fe"}, "method": {"name": "r²SCAN", "program": "dft"}, "notes": ["The parameters are for atoms at rest. Velocities are for the γ ray of 14.41 keV. They are calculated without the U, on the structure and in the magnetic order that r²SCAN+U gave. The splitting has the sign of eQVzz, for the excited level's tabulated quadrupole moment Q of +160 mb (Stone, IAEA, INDC(NDS)-0833, 2021). A site's number counts its element's sites in the structure's order.", "The isomer shift is against α-iron, at room temperature, from the density at the nucleus by a straight line that is fitted to the measured shifts of 37 sites. It puts iron(III) oxides about 0.1 mm/s too high, and high-spin iron(II) salts as much too low. A negative field opposes the moment. The field isn't given as a value for a crystal with a gap, or with O, S, F, Cl or Br, since in high-spin iron(III) salts the functional gives only about 55% of the measured one, and in high-spin iron(II) salts the orbital and dipolar parts, which are left out, can cancel most of it.", "The gradients are those of the magnetic state, whose order, uneven filling of the orbitals or slight distortion can give a site a gradient or an asymmetry that the structure's symmetry forbids.", "The values leave out spin–orbit coupling.", "The remaining notes are on the crystal's structure and ground state.", "In our tests on oxides, the gap in r²SCAN with a U missed measured ones by 0.5 eV on average, and was about as often too wide as too narrow.", "r²SCAN+U can choose the wrong magnetic order, or give one to a crystal that really has none."], "values": {"sites": {"Fe1": {"isomer_shift_mm_per_s": 0.42, "quadrupole_splitting_mm_per_s": -0.81, "Vzz_1e21_V_per_m2": -4.81, "asymmetry": 0.24, "Vzz_axis": "along a (towards a neighbouring O)", "contact_hyperfine_field_T": null, "spin_moment_in_atomic_sphere_μB": 3.58}, "Fe2": {"isomer_shift_mm_per_s": 0.5, "quadrupole_splitting_mm_per_s": 0.83, "Vzz_1e21_V_per_m2": 4.94, "asymmetry": 0.23, "Vzz_axis": "along a (towards a neighbouring O)", "contact_hyperfine_field_T": null, "spin_moment_in_atomic_sphere_μB": 3.75}}, "mean_isomer_shift_mm_per_s": 0.46}, "structure": {"cell": {"a": 8.077, "b": 15.899, "c": 3.979}, "sites": [["Ba", "4e", 0.25, 0.25, 0], ["Fe", "4j", 0, 0.1313, 0.5], ["Fe", "4j", 0, 0.3749, 0.5], ["Ac", "4g", 0.265, 0, 0], ["O", "2c", 0.5, 0, 0.5], ["O", "4i", 0, 0.0997, 0], ["O", "4i", 0, 0.3785, 0], ["O", "4j", 0, 0.2497, 0.5], ["O", "8q", 0.2401, 0.1114, 0.5]], "relaxed_in": "r²SCAN+U (U = 2.5 eV on Fe)", "starting_structure": "a guess, made by putting other elements into another crystal's structure, and relaxing or resizing it with learned potentials"}, "ground_state": {"method": "r²SCAN+U", "program": "dft", "energy_above_hull_meV_per_atom": 0, "magnetic_order": "antiferromagnetic"}, "notes_on_the_results": {"notes": ["At Fe1 the calculation gives a contact hyperfine field of −29.9 T.", "At Fe2 the calculation gives a contact hyperfine field of −32.5 T.", "By Löwdin's projections, Fe1's d orbitals hold 5.97 electrons, and dxy + dx²−y² − (dxz + dyz)/2 − dz² is 0.00, with z along the axis of Vzz; Fe2's d orbitals hold 5.90 electrons, and dxy + dx²−y² − (dxz + dyz)/2 − dz² is +0.02, with z along the axis of Vzz. These counts move charge from anions to cations, so they compare only between sites with like neighbours, and to about 0.03 electron. A positive imbalance makes Vzz more positive, but uneven p orbitals, which aren't counted, often outweigh it."]}, "run_times": {"this_property": ["r²SCAN single point (38 atoms, 16 k-points, spin-polarised): 68 s on 4 vCPUs (AMD EPYC).", "r²SCAN single point, 2 runs (38 atoms, 75 k-points, spin-polarised): 30 to 35 s each on 16 vCPUs (AMD EPYC).", "r²SCAN single point with electric field gradients (38 atoms, 75 k-points, spin-polarised): 28 s on 16 vCPUs (AMD EPYC).", "Together these used 29 vCPU-minutes."]}}